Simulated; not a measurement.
{"series": "F in place of S at the dislocations of ZnS", "what_changes": "the dislocation", "about": "These values are gathered from the members' own records, and the series may have further members that aren't given here. A pair of members is compared in the methods that have both. The methods disagree on it if two put it in opposite orders, each by more than any stated margin, and it's otherwise too close to tell if one is within that margin. Signs are counted likewise. A percentage is null where the mean size is within the margin. Agreement between methods doesn't show that they're right.", "quantities": [{"quantity": "the binding energy at the best place found, with the Fermi level at mid-gap unless a note says otherwise, in eV (positive for attraction)", "methods_and_checks": ["Plane-wave PAW DFT, on periodic arrays of dislocations 1 to 4 nm apart. r²SCAN relaxed the structures, and the other methods are single points. This kind of calculation missed its small check against measurements. In Si, r²SCAN binds neutral O 44% and neutral B 90% more strongly than measured, and neutral Au 53% more weakly, though measurements average over sites. A weaker check of sites, mostly against images of nitride alloys, passed with 9 of 10: in eight cases in GaN, AlN and diamond (four from one experiment) r²SCAN puts the solute on the observed side of the core, as its size alone would, and in GaN it picks the dislocation that gathers more Al, but not the one that gathers more Mg. Binding energies in other hosts, and the charge levels, are unchecked."], "members": [{"member": "30° Shockley partial (S core)", "note": "Its charge is +1 at the core and +1 in the perfect crystal. Its record lists doubts.", "r²SCAN": 1.89, "HSE06": 1.91, "dielectric-dependent r²SCAN hybrid": 1.97}, {"member": "30° Shockley partial (Zn core)", "note": "Its charge is −1 at the core and +1 in the perfect crystal. Its record lists doubts.", "HSE06": -0.03}, {"member": "perfect screw dislocation (shuffle set)", "note": "Its charge is +1 at the core and +1 in the perfect crystal. Its record lists doubts.", "r²SCAN": 1.07, "HSE06": 0.97, "dielectric-dependent r²SCAN hybrid": 1.08}]}]}